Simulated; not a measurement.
{"formula": "Zn2Ti3O8", "space_group": "C2/m", "property": "Bader charges", "method": {"name": "r²SCAN, with Bader's analysis of the density", "program": "our DFT code", "known_error": "In our tests on over 100 crystals, our DFT code's and VASP's mean charges of an element differed by 0.01 e in the median, and by about 0.3 e at most, in perchlorates, where our DFT code's match a calculation with all the electrons."}, "notes": ["Sites are numbered by element in the order of the structure's list, and are given only where an element's atoms differ by 0.05 e or more.", "A Bader charge is not an oxidation state: in a salt it's usually smaller, and in an alloy it also counts how the atoms share the space.", "Our own script averages the atoms' charges, and gives any maximum of the density on a bond between two like atoms of a non-metal or metalloid to those atoms.", "The remaining notes are on the crystal's structure and ground state.", "The gap in r²SCAN is typically 20 to 30% too narrow, by our tests."], "caution": "The crystal's structure or ground state is in some doubt; see the notes after the results.", "values": {"mean_charges_e": {"Zn": 1.38, "Ti": 2.33, "O": -1.22}, "charges_of_unlike_sites_e": {"O1": -1.29, "O2": -1.18, "O3": -1.21}, "mean_basin_volumes_Å3": {"Zn": 10.6, "Ti": 6.8, "O": 12.8}}, "structure": {"cell": {"a": 11.448, "b": 5.997, "c": 5.074, "beta": 124.07}, "sites": [["Zn", "4i", 0.3157, 0, 0.7854], ["Ti", "2a", 0, 0, 0], ["Ti", "4h", 0, 0.2661, 0.5], ["O", "4i", 0.1112, 0, 0.4728], ["O", "4i", 0.3898, 0, 0.5052], ["O", "8j", 0.1062, 0.2319, 0.9551]], "relaxed_in": "r²SCAN", "starting_structure": "a calculated one from the Materials Project"}, "ground_state": {"method": "r²SCAN", "program": "our DFT code", "energy_above_hull_meV_per_atom": 47, "magnetic_order": "none"}, "notes_on_the_results": {"notes": ["The remaining notes are on the crystal's structure and ground state.", "The crystal's relaxation moved far from the starting structure.", "The crystal lies 47 meV per atom above another structure of this formula, one from the Materials Project in space group P4_332."]}, "run_times": {"this_property": ["Our DFT code, r²SCAN single point with Bader charges (13 atoms, 288 k-points): 31 s on 4 vCPUs (AMD EPYC)."]}}